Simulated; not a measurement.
{"series": "Na through sheets with one metal vacancy", "what_changes": "the sheet", "about": "These values are gathered from the members' own records, and the series may have further members that aren't given here. A pair of members is compared in the methods that have both. The methods disagree on it if two put it in opposite orders, each by more than any stated margin, and it's otherwise too close to tell if one is within that margin. Signs are counted likewise. A percentage is null where the mean size is within the margin. Agreement between methods doesn't show that they're right.", "quantities": [{"quantity": "the barrier for one neutral atom to pass through, from where it lands on the upper face (0 where it falls into the opening; a low one can hide a deep trap, as it leaves out the energy to get away), in eV", "methods_and_checks": ["Plane-wave PAW DFT in our DFT code, on a neutral, free-standing sheet. r²SCAN+rVV10 (in TaS₂ and NbS₂, rev-vdW-DF2) relaxed the minima and paths, which the learned potential PET-MAD-S 1.6 proposed, and the other functionals are single points at its structures. The barriers are unchecked, as we found no measured one for a metal's passage through a known opening. Against related measurements, mostly on supported sheets or bulk crystals, r²SCAN+rVV10 missed two of our marks. Taking a top under the free atom's energy plus 0.3 eV as passable, it gave 4 of 5 reported outcomes (3 of them inferred with DFT's help), but not the only one that was blocked, Au at bilayer silica. For K on graphene it gave a binding 46% (0.46 eV) stronger, and a height just over 7% lower, than those on graphite, against marks of 25% and 7%. It met our marks on 6 bond lengths in graphene's holes (1.2% off on average; 4 are EXAFS fits of N-doped carbon powders) and on adatoms' sites and magnetism (5 of 6 right, but not Co's site). The search can miss a lower path or minimum. A second one, with other random starts and twice the effort, moved 5 of 58 random cases' barriers by over 0.1 eV: one down by 0.4 eV (53%), and four up by 8 to 14%. Another learned potential led DFT to a barrier over 0.1 eV lower in 2 of 27 (by 4 to 5%), and to such a deeper minimum in 1 of 28 (by 7% of its binding). Cells about twice as large moved 10 barriers by 0.05 eV on average (1.5% of their mean, but 45% of the smallest), and their binding energies by up to 7%, though the cases that depend most on the k-mesh weren't among them. In 4 cases VASP, on the same structures, differed by up to 0.02 eV in the barrier (at most 8%) and up to 0.13 eV in the binding energy (29% of that one)."], "members": [{"member": "monolayer 1H-MoSe₂", "note": "In r²SCAN+rVV10 the opening holds the atom 1.6 eV more tightly than the perfect sheet does, so getting away costs more than passing.", "r²SCAN+rVV10": 0.91, "HSE06+rVV10": 0.69, "rev-vdW-DF2": 0.94, "RPBE": 0.98}, {"member": "monolayer 1H-MoS₂", "note": "In r²SCAN+rVV10 the opening holds the atom 1.7 eV more tightly than the perfect sheet does, so getting away costs more than passing.", "r²SCAN+rVV10": 1.03, "HSE06+rVV10": 0.8, "rev-vdW-DF2": 1.02, "RPBE": 1.07}, {"member": "monolayer 1H-MoTe₂", "note": "In r²SCAN+rVV10 the cell's moment is 5 μB at the upper landing and 1 at the top, so the barrier assumes that the spin changes freely on the way.", "r²SCAN+rVV10": 1.45, "HSE06+rVV10": 1.34, "rev-vdW-DF2": 1.3, "RPBE": 1.36}, {"member": "monolayer 1H-TaS₂", "rev-vdW-DF2": 0.78, "r²SCAN+rVV10": 0.92, "RPBE": 0.82}, {"member": "monolayer 1H-WSe₂", "note": "A trap lies on the path, out of which the atom has to climb about 1.3 eV in r²SCAN+rVV10, more than the barrier from above. On the way from below the atom meets a trap, out of which it has to climb about 1.3 eV in r²SCAN+rVV10, more than the barrier from that side. In r²SCAN+rVV10 the opening holds the atom 2.0 eV more tightly than the perfect sheet does, so getting away costs more than passing.", "r²SCAN+rVV10": 1.04, "HSE06+rVV10": 0.86, "rev-vdW-DF2": 1.06, "RPBE": 1.12}, {"member": "monolayer 1H-WS₂", "note": "In r²SCAN+rVV10 the opening holds the atom 2.0 eV more tightly than the perfect sheet does, so getting away costs more than passing.", "r²SCAN+rVV10": 1.17, "HSE06+rVV10": 0.97, "rev-vdW-DF2": 1.17, "RPBE": 1.24}, {"member": "monolayer 1T-PtSe₂", "r²SCAN+rVV10": 0.95, "HSE06+rVV10": 1.2, "rev-vdW-DF2": 0.83, "RPBE": 0.66}], "agreement": {"margin": 0.1, "all methods": {"on_each_member's_sign": {"agree": 7, "disagree": 0}, "on_each_pair's_order": {"agree": 13, "disagree": 4, "too_close_to_tell": 4}}, "rev-vdW-DF2 against r²SCAN+rVV10": {"on_each_member's_sign": {"agree": 7, "disagree": 0}, "on_each_pair's_order": {"agree": 14, "disagree": 0, "too_close_to_tell": 7}, "mean_difference": -0.0529, "mean_absolute_difference_as_percent_of_the_mean_size": 6.3, "mean_absolute_difference_in_changes_between_members_as_percent_of_their_mean_size": 44.3}, "RPBE against r²SCAN+rVV10": {"on_each_member's_sign": {"agree": 7, "disagree": 0}, "on_each_pair's_order": {"agree": 14, "disagree": 0, "too_close_to_tell": 7}, "mean_difference": -0.0314, "mean_absolute_difference_as_percent_of_the_mean_size": 9.9, "mean_absolute_difference_in_changes_between_members_as_percent_of_their_mean_size": 72.9}, "HSE06+rVV10 against r²SCAN+rVV10": {"on_each_member's_sign": {"agree": 6, "disagree": 0}, "on_each_pair's_order": {"agree": 10, "too_close_to_tell": 4}, "mean_difference": -0.115, "mean_absolute_difference_as_percent_of_the_mean_size": 18.2, "mean_absolute_difference_in_changes_between_members_as_percent_of_their_mean_size": 81.6}}}, {"quantity": "the atom's binding energy in the deepest minimum that was found at the opening with the sheet's atoms in their places, from the free atom (positive where it binds), in eV", "methods_and_checks": ["Plane-wave PAW DFT in our DFT code, on a neutral, free-standing sheet. r²SCAN+rVV10 (in TaS₂ and NbS₂, rev-vdW-DF2) relaxed the minima and paths, which the learned potential PET-MAD-S 1.6 proposed, and the other functionals are single points at its structures. The barriers are unchecked, as we found no measured one for a metal's passage through a known opening. Against related measurements, mostly on supported sheets or bulk crystals, r²SCAN+rVV10 missed two of our marks. Taking a top under the free atom's energy plus 0.3 eV as passable, it gave 4 of 5 reported outcomes (3 of them inferred with DFT's help), but not the only one that was blocked, Au at bilayer silica. For K on graphene it gave a binding 46% (0.46 eV) stronger, and a height just over 7% lower, than those on graphite, against marks of 25% and 7%. It met our marks on 6 bond lengths in graphene's holes (1.2% off on average; 4 are EXAFS fits of N-doped carbon powders) and on adatoms' sites and magnetism (5 of 6 right, but not Co's site). The search can miss a lower path or minimum. A second one, with other random starts and twice the effort, moved 5 of 58 random cases' barriers by over 0.1 eV: one down by 0.4 eV (53%), and four up by 8 to 14%. Another learned potential led DFT to a barrier over 0.1 eV lower in 2 of 27 (by 4 to 5%), and to such a deeper minimum in 1 of 28 (by 7% of its binding). Cells about twice as large moved 10 barriers by 0.05 eV on average (1.5% of their mean, but 45% of the smallest), and their binding energies by up to 7%, though the cases that depend most on the k-mesh weren't among them. In 4 cases VASP, on the same structures, differed by up to 0.02 eV in the barrier (at most 8%) and up to 0.13 eV in the binding energy (29% of that one)."], "members": [{"member": "monolayer 1H-MoSe₂", "r²SCAN+rVV10": 2.77, "HSE06+rVV10": 2.79, "rev-vdW-DF2": 2.4, "RPBE": 2.04}, {"member": "monolayer 1H-MoS₂", "r²SCAN+rVV10": 3.24, "HSE06+rVV10": 3.34, "rev-vdW-DF2": 2.84, "RPBE": 2.57}, {"member": "monolayer 1H-MoTe₂", "r²SCAN+rVV10": 2.08, "HSE06+rVV10": 2.04, "rev-vdW-DF2": 1.77, "RPBE": 1.55}, {"member": "monolayer 1H-TaS₂", "rev-vdW-DF2": 3.09, "r²SCAN+rVV10": 3.44, "RPBE": 2.95}, {"member": "monolayer 1H-WSe₂", "r²SCAN+rVV10": 2.81, "HSE06+rVV10": 2.94, "rev-vdW-DF2": 2.29, "RPBE": 1.94}, {"member": "monolayer 1H-WS₂", "r²SCAN+rVV10": 3.06, "HSE06+rVV10": 3.11, "rev-vdW-DF2": 2.69, "RPBE": 2.4}, {"member": "monolayer 1T-PtSe₂", "r²SCAN+rVV10": 2.77, "HSE06+rVV10": 2.36, "rev-vdW-DF2": 2.4, "RPBE": 2.14}], "agreement": {"margin": 0.1, "all methods": {"on_each_member's_sign": {"agree": 7, "disagree": 0}, "on_each_pair's_order": {"agree": 18, "disagree": 2}}, "rev-vdW-DF2 against r²SCAN+rVV10": {"on_each_member's_sign": {"agree": 7, "disagree": 0}, "on_each_pair's_order": {"agree": 18, "disagree": 0, "too_close_to_tell": 3}, "mean_difference": -0.384, "mean_absolute_difference_as_percent_of_the_mean_size": 13.3, "mean_absolute_difference_in_changes_between_members_as_percent_of_their_mean_size": 13.7}, "RPBE against r²SCAN+rVV10": {"on_each_member's_sign": {"agree": 7, "disagree": 0}, "on_each_pair's_order": {"agree": 18, "disagree": 0, "too_close_to_tell": 3}, "mean_difference": -0.654, "mean_absolute_difference_as_percent_of_the_mean_size": 22.7, "mean_absolute_difference_in_changes_between_members_as_percent_of_their_mean_size": 29.8}, "HSE06+rVV10 against r²SCAN+rVV10": {"on_each_member's_sign": {"agree": 6, "disagree": 0}, "on_each_pair's_order": {"agree": 12, "disagree": 0, "too_close_to_tell": 3}, "mean_difference": -0.025, "mean_absolute_difference_as_percent_of_the_mean_size": 4.5, "mean_absolute_difference_in_changes_between_members_as_percent_of_their_mean_size": 46.9}}}]}